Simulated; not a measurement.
{"formula": "SrCl2", "space_group": "Fm-3m", "property": "the electronic and static permittivities, Born charges and optical vibrations at Γ", "method": {"name": "the dielectric response, starting from the crystal as relaxed in revPBE+D3", "program": "our DFT code", "run_in": "revPBE+D3", "as_run": ["Our DFT code calculated the response to a field and the vibrations at Γ by perturbation theory in revPBE+D3, for the relaxed crystal."], "by_quantity": ["birefringence: revPBE+D3, of the electrons alone, at long wavelengths; in size", "refractive index: revPBE+D3, of the electrons alone, at long wavelengths"], "in_general": "Perturbation theory gives the electronic permittivity and, except in most magnets, the Born charges. Where it can't take the ground state's functional, another stands in. Harmonic vibrations give the ions' part. Against measurements, r²SCAN's electronic permittivity was typically 5% off (HSE06's 2%), at worst 31% high or 66% low, and the top frequency 3%. Across 120 crystals, r²SCAN's static permittivity was typically 4% off below 20, and 21% above. Our DFT code gives the electrons' response and force constants. A repeat uses VASP. Our own scripts take slopes where runs give only forces or Berry phases, impose symmetry and sum rules, find the modes, and apply Gonze and Lee's formulas."}, "notes": ["Our DFT code calculated the response to a field and the vibrations at Γ by perturbation theory in revPBE+D3, for the relaxed crystal."], "structure": {"cell": {"a": 6.981}, "sites": [["Sr", "4a", 0, 0, 0], ["Cl", "8c", 0.25, 0.25, 0.25]], "relaxed_in": "revPBE+D3", "starting_structure": "a measured one from the Crystallography Open Database"}, "values": {"electronic_permittivity": 2.87, "static_permittivity": 7.9, "refractive_index": 1.695, "birefringence": 0, "lowest_optical_vibration_at_Γ_in_cm⁻¹": 136, "highest_vibration_at_Γ_without_the_longitudinal_shift_in_cm⁻¹": 183, "highest_vibration_at_Γ_with_the_longitudinal_shift_in_cm⁻¹": 225}, "notes_on_the_results": {"notes": ["Electronic permittivity ε∞, with the ions held: 2.87. Well below the gap and above the vibrations, the mean gives a refractive index of 1.695.", "Born charges in e, as means over directions: Sr +2.51, Cl −1.25.", "Static permittivity, with the ions free and the cell held: 7.88. The ions' part comes from the vibration at 136 cm⁻¹, whose kinetic energy is 55% Cl and 45% Sr.", "Optical vibrations at Γ, without the longitudinal shift, in cm⁻¹: 136* (×3), 183 (×3). Those marked * are infrared-active. The lowest one's kinetic energy is 55% Cl and 45% Sr, and the highest one's 100% Cl. With the field that a long polar wave brings, the highest frequency in any direction is 225 cm⁻¹, and that vibration's kinetic energy is 55% Cl and 45% Sr."]}, "run_times": {"this_calculation": ["Our DFT code, revPBE+D3 DFPT Γ-point phonons, permittivity and Born charges with their ground state (3 atoms, 5×5×5 k-mesh): 5 s on 4 vCPUs (Intel Xeon)."]}}